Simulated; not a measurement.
{"formula": "Sr2ZnSbO6", "space_group": "R-3", "property": "magnetic ordering temperature, exchange couplings and magnons", "method": {"name": "r²SCAN linear response, with a classical Monte Carlo", "program": "The DFT code and UppASD 6.0.2", "known_error": "Our tests had too few crystals with such spins to give its error, but a weak ferromagnet's temperature can be over ten times too high."}, "notes": ["These values belong to the calculated collinear order, which may well not be the real one, and another order would have others.", "The spins are turned slightly, with all the electrons free to relax, and the energy is mapped on E = −Σ J e·e over pairs of unit vectors, so a positive J favours parallel spins.", "The response is on a k-mesh of 729 points, with 112 empty bands and a smearing of 0.1 eV.", "The Curie–Weiss temperature is much rougher than an ordering temperature, and can have the wrong sign where couplings compete.", "The values leave out spin–orbit coupling.", "The remaining notes are on the crystal's structure and ground state.", "r²SCAN can give a metal moments that are too large, or that the real one lacks, and can choose the wrong order."], "caution": "Some of these results are doubtful; see the notes after them.", "values": {"curie_temperature_K": null}, "structure": {"cell": {"a": 5.678, "c": 13.643}, "sites": [["Sr", "6c", 0, 0, 0.2491], ["Zn", "3a", 0, 0, 0], ["Sb", "3b", 0, 0, 0.5], ["O", "18f", 0.0068, 0.4557, 0.2485]], "relaxed_in": "r²SCAN", "starting_structure": "a calculated one from the Alexandria database"}, "ground_state": {"method": "r²SCAN", "program": "dft", "energy_above_hull_meV_per_atom": 66, "magnetic_order": "ferromagnetic"}, "notes_on_the_results": {"notes": ["None of the figures below is given as a value, since its spins lie on molecules or small clusters, whose atoms turn together, and the model takes each atom for a spin of its own.", "An oxide or a halide without a gap is often a false metal, whose couplings can be far from the real crystal's.", "In this calculation it is a metal. Its spins are Zn 0.12 and O 0.14 μB, with what they induce around them.", "The chief couplings in meV, each with the first atom's number of such neighbours: Zn–O +6.15 (6 at 2.05 Å); O–O +5.08 (2 at 2.76 Å), +1.41 (2 at 2.82 Å), +3.55 (2 at 2.87 Å), +0.89 (2 at 2.94 Å), +0.30 to +0.41 (2 at 3.62 Å), +5.84 (1 at 3.95 Å), +3.14 (1 at 4.10 Å), +1.87 (2 at 5.61 Å), +1.18 (2 at 5.61 Å), +0.15 (2 at 5.61 Å). They are chosen by strength, number and nearness, and the strongest left out is Zn–O +1.39 (6 at 4.60 Å).", "All of one atom's couplings add up to: Zn +50.9, O +42.2 meV. The model fades them out between 7 and 14 Å, and each sum is of the faded ones, though the chief couplings are given whole. Couplings that aren't listed change these sums markedly.", "In the model this order is stable against every small turn, so no spiral, canting or other order lies lower.", "In a classical Monte Carlo (UppASD) it orders at 132 K, against 169 K in mean field. Moments this small change their size as they turn, which the model leaves out, so the temperatures may be wrong by a factor of two or more. The Curie–Weiss temperature is +166 K.", "Magnons, by UppASD's linear spin-wave theory without anisotropy: their band is 1020 meV wide, and the stiffness D of ħω = Dq² is 1040 meV Å², the geometric mean of three principal values that run from 880 to 1500. That is an exchange stiffness A of 3.2 pJ/m. The higher magnons would be broadened by the electrons' spin flips. The model holds these small moments at a fixed size, so its magnons may be far off.", "The remaining notes are on the crystal's structure and ground state.", "The crystal's relaxation began in space group P-1 with 10 atoms in the primitive cell, and ended within 0.03 Å of the higher symmetry of space group R-3.", "The crystal's carriers and moments are those of holes in its anions' p bands. A functional without exact exchange spreads such holes too far, and so can a hybrid on the same symmetric structure. A real crystal would probably trap them, on single anions or in bonds between two, and not be a magnetic metal."]}, "run_times": {"this_property": ["r²SCAN single point (10 atoms, 5×5×5 k-mesh, spin-polarised, light settings): 6 s on 16 vCPUs (AMD EPYC).", "r²SCAN single point with exchange couplings (10 atoms, 9×9×9 k-mesh, spin-polarised): 52 min on 16 vCPUs (AMD EPYC).", "UppASD, classical Heisenberg Monte Carlo temperature scan with the model's ground state and spin waves (7 spins and 2,236 couplings per cell, supercells of some thousands of spins): 46 s on 16 vCPUs (AMD EPYC).", "Together these used 14 vCPU-hours."]}}